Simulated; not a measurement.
{"formula": "Sr2Au4Al3Sn", "space_group": "P-4m2", "property": "optical response and colour of a metal", "method": {"name": "r²SCAN", "program": "dft", "known_error": "In our tests on 21 metals, its reflectance near 633 nm missed the measured one by 4 percentage points in the median, but by 19 to 28 in copper, TiN and AuAl₂, and in an earlier test by 38 in VN."}, "notes": ["The spectrum is that of independent particles, without local fields or spin–orbit coupling. The free electrons' damping isn't calculated, but taken as 0.1 eV. The transitions between bands are smeared by 0.1 eV, and their lifetimes, which would smooth peaks and dips, are left out.", "A reflectance is a flat surface's at normal incidence, and the colour is that of its mirror reflection in daylight. They and ε are means over polarisations. The film is free-standing and has that mean ε, and the sunlight is AM1.5G. The sphere is far smaller than the wavelength, and a value for a range is a mean over photon energy.", "r²SCAN puts the filled d bands of Au too high, so any transitions from them begin too low, in a true metal by some tenths of an eV.", "The lowest plasmon is taken as the first energy at which ε₁ rises through zero with an ε₂ under 2, or under 5 if that zero is sharp. The strongest peak of energy loss can lie far higher. Over 8 eV ε₁ often grazes zero, so the plasmon can be many eV wide, and another zero could have counted. Its energy hasn't been tested against measurement."], "structure": {"cell": {"a": 4.537, "c": 10.737}, "sites": [["Sr", "2g", 0, 0.5, 0.2441], ["Au", "1a", 0, 0, 0], ["Au", "1b", 0.5, 0.5, 0], ["Au", "2g", 0, 0.5, 0.6452], ["Al", "1c", 0.5, 0.5, 0.5], ["Al", "2g", 0, 0.5, 0.883], ["Sn", "1d", 0, 0, 0.5]], "relaxed_in": "r²SCAN", "starting_structure": "a calculated one from the Alexandria database"}, "values": {"unscreened_plasma_energy_of_free_electrons_eV": 4.8, "least_unscreened_plasma_energy_over_polarisations_eV": 2.18, "polarisation_of_plasmon_and_onset": "across c", "lowest_plasmon_eV": 11.75, "interband_onset_eV": null, "reflectance_percent": {"450 nm": 62, "550 nm": 71, "633 nm": 73, "650 nm": 72}, "permittivity_at_633_nm": {"ε1": -17, "ε2": 19}, "interband_ε2": {"0.5 eV": 78, "0.75 eV": 61, "1 eV": 42, "1.25 eV": 30, "1.5 eV": 22, "2 eV": 17, "3 eV": 5.3, "5 eV": 5.2}, "plasmonic_quality_−ε1/ε2_at_633_nm": 0.87, "colour_CIELAB": {"L*": 87, "a*": -2, "b*": 8, "C*": 8}, "sunlight_absorbed_by_an_opaque_piece_percent": 30, "daylight_through_a_10_nm_film_percent": 29, "width_of_hyperbolic_range_eV": 0.0, "absorption_of_a_small_sphere_in_water_um2_per_um3": {"400 to 700 nm": 25, "700 to 1350 nm": 4.2}, "mean_interband_ε2_from_800_to_2500_nm": 44}, "ground_state": {"method": "r²SCAN", "program": "dft", "energy_above_hull_meV_per_atom": 40, "magnetic_order": "none"}, "notes_on_the_results": {"notes": ["The free electrons' plasma energy is 4.80 eV (5.7 across c and 2.2 along c). The plasmon is given for light polarised across c, where the crystal conducts best. With the transitions between bands, the lowest plasmon lies at 11.75 eV, where that polarisation's ε₁ rises through zero and ε₂, with the free electrons' part, is 1.2.", "Up to 8 eV, the mean ε₂ of the transitions between bands has a local peak of 7.4 at 3.4 eV. For light polarised across c, the ε₂ of the transitions between bands is already over 1 at 0.3 eV, the lowest energy that is looked at, so no onset is given. A clear window, in which it stays under 1 just above the plasmon, is looked for only where the plasmon lies under 5 eV.", "At 633 nm, depending on the polarisation, it reflects 74% across c and 71% along c, a contrast of 3 points.", "The absorption of a small sphere of it in water has no strong, clear peak between 0.5 and 5 eV, but rises to 75 μm² per μm³ by 5 eV. The sphere's plasmon needs ε₁ near −3.5 and a small ε₂.", "From 4.01 eV to 4.54 eV, ε₁ is negative for one polarisation and positive for another, and that is the widest of several such stretches. But to count as hyperbolic it has to be larger in size than ε₂ in both, and no such range is 0.05 eV wide. Within that stretch it comes nearest at 4.20 eV, where ε is −1.9 + 4.4i across c and 1.8 + 6.3i along c."]}, "run_times": {"this_property": ["r²SCAN single point with independent-particle optics (10 atoms, 256 k-points, 128-point k-mesh for the optics, 136 bands, k·p interpolation between the k-points): 1.9 min on 4 vCPUs (AMD EPYC)."]}}